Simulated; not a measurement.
{"material": "amorphous In₄₇Zn₃₀Al₁₂Sn₁₁ oxide", "family": "amorphous oxide semiconductors", "design": {"base": "In", "second": "Al", "second_percent": 12, "third": "Sn", "third_percent": 11, "fourth": "Zn", "fourth_percent": 30}, "nominal_atomic_percent": {"Al": 4.99, "In": 19.54, "O": 58.42, "Sn": 4.57, "Zn": 12.47}, "method": "One cell of this glass, which learned potentials quenched from the melt and DFT then relaxed. One cell's values scatter about the glass's. Springs kept the hot anions from pairing. So fast a quench leaves more disorder than a real glass has, and the composition may really crystallise or unmix. VASP then calculated the cells in r²SCAN+rVV10 at one k-point, without spin. A cell counts as relaxed if no force is over 0.15 eV/Å. A learned potential proposes how the ions follow a strain or a field, and directions in which it slides are pinned. That can leave one cell's modulus a fifth too high. The moduli are Voigt's averages, an upper bound. Neighbours are counted within 1.32 times the cation's usual distance to its three nearest anions, and their means are over the cations. The mean bond length averages each kind of bond's median. The formation energy is from the elements' crystals and molecules, whose runs had their own cutoff and k-meshes, with no correction. The electrons' responses are plain r²SCAN's. ε∞ is from our DFT code, by perturbation theory on a 3×3×3 mesh, with the cells as VASP had relaxed them. The ions' part of κ is VASP's, with Born charges from a finite field at one k-point. The spectrum is VASP's, of independent electrons on a 3×3×3 mesh, with the empty bands raised by HSE06's shift. Tauc's line is fitted where α is 30,000 to 200,000 per cm, and no gap is given where it ends well below the cells' lowest transitions. The index is at 633 nm, from our DFT code's ε∞, with that spectrum's dispersion.", "check_against_measurements": {"summary": "Against measurements on dense films and bulk glasses of oxides and oxynitrides, this method's mean error, and its root-mean-square error in a change, were: density 1% low and 5% (45 cases); Young's modulus 18% low and 21% (29 cases); index 1% high and 3% (34 cases); dielectric constant κ 3% low and 37% (76 cases); Tauc gap 13% low and 23% (31 cases, and 1 with no value). Over amorphous materials of all sorts, they were 1% high and 2% for 50 bond lengths, and 1% high and 13% for 53 coordination numbers. No formation energy or thermal conductivity was compared. Those cases had ε∞ from VASP's finite field at one k-point, so the index and κ with our DFT code's ε∞ haven't been compared with measurements.", "properties": {"density": {"bar": "met", "least_change_taken_as_resolved": "12%"}, "Young's modulus": {"bar": "missed, with an error in a change of 21% (23% among films), against a bar of 11% and 64% for predicting no change", "least_change_taken_as_resolved": "26%"}, "refractive index": {"bar": "missed, with an error in a change of 4.1% among films, against a bar of 3.5% and 19% for predicting no change", "least_change_taken_as_resolved": "7%"}, "dielectric constant κ": {"bar": "missed, with an error in a change of 37% (45% among films), against a bar of 15% and 90% for predicting no change", "least_change_taken_as_resolved": "57%"}, "mean bond length": {"bar": "missed, with an error in a change of 2.7% among films, against a bar of 2% and 22% for predicting no change", "least_change_taken_as_resolved": "4%"}, "mean coordination number": {"bar": "missed, with an error in a change of 13% (15% among films), against a bar of 10% and 69% for predicting no change", "least_change_taken_as_resolved": "17%"}}}, "atoms_in_the_cell": {"Al": 5, "In": 19, "O": 57, "Sn": 4, "Zn": 13}, "density_g_per_cm3": 5.956, "youngs_modulus_gpa": 101.419, "mean_coordination": 4.927, "mean_bond_length_angstrom": 2.062, "formation_energy_ev_per_atom": -1.882, "static_dielectric_constant": 13.394, "refractive_index": 2.079, "bulk_modulus_gpa": 71.569, "shear_modulus_gpa": 40.124, "electronic_dielectric_constant": 4.097, "hse06_gap_between_levels_at_gamma_ev": 2.327, "failures": [], "structure_from_the_learned_potential": {"cubic_cell_side_angstrom": 10.838, "positions_angstrom": {"Al": [[9.347, 8.095, 8.974], [5.195, 6.398, 9.848], [1.047, 10.282, 1.584], [2.61, 7.651, 2.264], [0.06, 4.452, 5.236]], "In": [[9.809, 4.736, 10.47], [6.152, 0.095, 5.751], [3.907, 10.406, 3.408], [2.295, 10.446, 6.208], [8.236, 2.454, 2.26], [1.823, 4.923, 7.625], [5.095, 5.151, 6.011], [0.225, 7.588, 6.766], [6.786, 10.163, 8.833], [7.959, 5.438, 7.533], [4.264, 9.107, 0.208], [1.593, 2.47, 10.6], [5.151, 1.623, 0.43], [8.549, 5.558, 3.127], [7.515, 7.287, 0.297], [7.538, 8.117, 5.163], [2.904, 2.71, 5.549], [2.177, 5.715, 10.501], [0.402, 1.353, 4.104]], "O": [[6.828, 5.974, 9.351], [1.02, 5.849, 5.859], [6.067, 3.049, 9.754], [7.39, 3.986, 3.684], [8.735, 1.759, 6.907], [4.272, 10.121, 5.471], [2.64, 9.743, 8.306], [8.174, 0.851, 9.546], [8.776, 3.93, 8.826], [9.35, 6.897, 7.721], [2.909, 7.455, 0.554], [4.356, 3.848, 4.516], [0.044, 9.764, 0.115], [0.262, 1.221, 9.284], [2.837, 10.149, 1.465], [5.972, 0.986, 7.733], [2.421, 3.919, 1.117], [0.983, 8.357, 2.287], [9.514, 2.849, 0.614], [0.192, 0.406, 6.066], [10.493, 5.276, 3.598], [6.668, 1.736, 4.636], [5.259, 0.696, 2.319], [6.791, 6.387, 6.023], [8.254, 5.333, 1.027], [7.478, 7.252, 3.146], [7.543, 9.666, 6.838], [0.461, 5.727, 0.98], [6.711, 9.695, 4.115], [1.628, 6.833, 8.511], [3.512, 2.049, 9.969], [1.572, 8.595, 5.422], [8.373, 0.493, 1.535], [9.637, 7.052, 10.38], [3.8, 6.749, 6.465], [2.856, 1.377, 7.15], [9.215, 4.577, 5.832], [6.249, 3.009, 1.56], [6.207, 8.846, 1.146], [2.474, 0.936, 4.321], [0.079, 10.504, 3.055], [0.717, 1.196, 1.137], [5.617, 6.248, 0.776], [1.277, 3.434, 4.117], [4.019, 8.277, 3.103], [10.4, 9.234, 8.117], [6.726, 3.727, 6.882], [3.652, 3.997, 7.151], [4.8, 8.016, 9.304], [5.105, 10.733, 10.027], [9.618, 8.474, 5.319], [9.463, 2.371, 3.985], [7.934, 8.777, 9.704], [0.805, 3.347, 6.554], [0.955, 4.213, 9.503], [2.478, 6.175, 3.22], [3.936, 5.253, 9.519]], "Sn": [[9.736, 0.855, 0.049], [1.316, 4.715, 2.557], [8.068, 2.979, 5.379], [7.463, 2.402, 8.415]], "Zn": [[9.437, 10.217, 6.552], [5.56, 2.883, 3.414], [10.74, 1.89, 7.446], [3.314, 7.861, 8.009], [0.109, 8.892, 4.03], [0.955, 10.133, 9.159], [4.367, 3.466, 8.857], [3.916, 0.612, 8.534], [2.633, 6.936, 5.008], [6.926, 10.296, 2.307], [0.015, 7.719, 0.794], [5.658, 7.474, 2.51], [6.567, 4.485, 0.306]]}}, "structure_relaxed_by_dft": {"cubic_cell_side_angstrom": 10.828, "positions_angstrom": {"Al": [[9.337, 8.086, 8.968], [5.205, 6.401, 9.816], [1.046, 10.273, 1.593], [2.603, 7.644, 2.263], [0.063, 4.447, 5.237]], "In": [[9.802, 4.745, 10.45], [6.134, 0.093, 5.764], [3.909, 10.394, 3.412], [2.284, 10.434, 6.207], [8.231, 2.481, 2.244], [1.836, 4.918, 7.616], [5.102, 5.129, 5.995], [0.232, 7.575, 6.764], [6.765, 10.138, 8.839], [7.954, 5.427, 7.52], [4.251, 9.106, 0.197], [1.588, 2.468, 10.589], [5.145, 1.63, 0.43], [8.536, 5.565, 3.136], [7.516, 7.288, 0.323], [7.53, 8.117, 5.154], [2.901, 2.696, 5.541], [2.185, 5.704, 10.495], [0.397, 1.353, 4.094]], "O": [[6.835, 5.964, 9.332], [1.03, 5.842, 5.851], [6.064, 3.041, 9.744], [7.372, 3.995, 3.691], [8.721, 1.743, 6.893], [4.259, 10.102, 5.479], [2.646, 9.734, 8.31], [8.168, 0.84, 9.537], [8.771, 3.914, 8.821], [9.346, 6.879, 7.72], [2.888, 7.461, 0.547], [4.347, 3.831, 4.505], [0.039, 9.758, 0.122], [0.259, 1.222, 9.276], [2.833, 10.131, 1.473], [5.958, 0.983, 7.737], [2.429, 3.908, 1.119], [0.982, 8.356, 2.297], [9.529, 2.857, 0.614], [0.19, 0.403, 6.057], [10.48, 5.256, 3.598], [6.639, 1.736, 4.649], [5.24, 0.723, 2.33], [6.789, 6.374, 5.992], [8.248, 5.329, 1.034], [7.484, 7.273, 3.117], [7.527, 9.642, 6.842], [0.465, 5.724, 0.982], [6.701, 9.701, 4.117], [1.626, 6.832, 8.499], [3.507, 2.054, 9.964], [1.574, 8.587, 5.415], [8.356, 0.513, 1.529], [9.637, 7.041, 10.368], [3.818, 6.733, 6.452], [2.842, 1.375, 7.142], [9.209, 4.559, 5.833], [6.251, 3.008, 1.555], [6.187, 8.854, 1.147], [2.468, 0.925, 4.308], [0.059, 10.496, 3.052], [0.724, 1.195, 1.145], [5.608, 6.256, 0.759], [1.275, 3.423, 4.116], [4.005, 8.262, 3.118], [10.391, 9.222, 8.111], [6.716, 3.72, 6.877], [3.656, 3.99, 7.134], [4.817, 8.026, 9.281], [5.104, 10.732, 10.033], [9.608, 8.445, 5.321], [9.441, 2.357, 3.974], [7.931, 8.768, 9.713], [0.805, 3.344, 6.549], [0.96, 4.211, 9.492], [2.478, 6.161, 3.205], [3.937, 5.26, 9.493]], "Sn": [[9.727, 0.855, 0.049], [1.312, 4.7, 2.554], [8.052, 2.971, 5.367], [7.456, 2.39, 8.408]], "Zn": [[9.418, 10.215, 6.55], [5.535, 2.852, 3.395], [10.725, 1.89, 7.439], [3.322, 7.856, 7.99], [0.099, 8.881, 4.03], [0.958, 10.128, 9.151], [4.373, 3.462, 8.838], [3.91, 0.615, 8.529], [2.642, 6.938, 4.995], [6.923, 10.295, 2.307], [0.024, 7.718, 0.792], [5.644, 7.463, 2.505], [6.566, 4.483, 0.298]]}}, "run_times": ["r²SCAN response to a field in our DFT code, 4 runs (96 to 99 atoms): 25 to 28 s each on one H100."]}